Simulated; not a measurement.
{"step": "Mo(CH2CHCH2)Cp(CO)2* → Mo(cyclo[CCHCHCHCH])(CH2CHCH2)(CO)2* + H*", "covered_by": "NH*, 18 in the cell, or 10.8 a nm²", "abbreviations": {"Cp": "cyclopentadienyl, C5H5"}, "face": "Mo(321)", "about": "Part of a network of reactions for the thermal atomic layer deposition of Mo on itself. The slab was cut from the crystal at rev-vdW-DF2's lattice (a = 3.149 Å), and is 8.2 Å thick, with its lowest 45% of atoms held. It has narrow (110) terraces, between close-packed steps. In rev-vdW-DF2's tests of this slab with Cl, CO and an adatom, a finer k-mesh than the energies' moved an energy of adsorption by up to 0.02 eV (0.9%), a wider cell (where the site was the same) by 0.010 eV (0.5%), and more held layers by 0.007 eV (0.4%), where the percentages are of those energies' mean size.", "method": "Plane-wave PAW DFT in our DFT code. rev-vdW-DF2 made the structures and vibrations, from starts that learned potentials proposed, and r²SCAN+rVV10, optB88-vdW and RPBE are single points on those structures. optB88-vdW is close kin to rev-vdW-DF2, so their agreement shows little. RPBE has no dispersion, so it binds large fragments too weakly, to the slab and to each other. A star marks what is adsorbed. Energies are electronic, with no zero-point energy unless they say so. PET-MAD ran with D3 dispersion. The slab is Mo99, with its lowest 45 atoms held, in a cell of 1.67 nm² by 30 Å, with a dipole correction. Its k-mesh is 2×2 shifted for structures and 2×2 shifted for energies, which are extrapolated from a Gaussian smearing of 0.2 eV. Each energy had a search for lower electronic states. rev-vdW-DF2's also tested for a magnet, and the other methods have spin only where it found one. In a bond or a structure the slab's atoms are marked (s) and the layer's (l), and z is from the slab's highest atom under the layer alone. Atoms count as bonded within 1.22 times the sum of their covalent radii plus 0.1 Å, and hollows of different stacking aren't told apart. Wavenumbers are with the slab held still, so by the reduced mass the stretch of a bond to one of its atoms is too low, by up to about half where that atom is much the lighter. The layer is held still too, so the stretch of a heavy atom's bond to one of its light atoms can be several times too low. The layer's copies are spectators, and whatever the equation names is added to them. Every structure has that same count, which stay whole on the slab but are arranged anew, and its energy is taken against the layer alone, as its own search arranged it, which needn't be the lowest way. What is added can squeeze the spectators into the rest of a small cell, which can cost more than on a wide face at this coverage. Only a metal atom that is added, bare or in a complex, may bond to spectators, and not if one of its ligands is their like. Any other bond to one counts as another species, and so as another step. Whether such a layer would form, or last at a process's temperature, isn't tested here. Each reactant and product is at its lowest found, in a cell of its own with the whole layer. But Mo(CH2CHCH2)Cp(CO)2* was sought by landing the free molecule, so a lower form may lie behind a barrier. A path may pass through such a form, and the values still count from the given one.", "the_layer_alone_in_rev-vdW-DF2": {"copies_by_their_bonds": {"N to 3 Mo": 18}}, "search": "The learned potential PET-MAD began 18 scans and 40 guesses with the bonds half made, tried tops in 64 further arrangements of the spectators, and refined the lowest. A further search put DFT's top on the clean face among the spectators. Another search began from a low pose of Mo(CH2CHCH2)Cp(CO)2* that DFT had relaxed. DFT tried only the lowest few paths, and a lower one may exist. Moves between sites, of the spectators too, are taken to be faster than the step.", "known_errors": ["Against 15 barriers of small molecules on Ru, Rh, Ir and NiAl, derived from measurements (three are those of functionals that match molecular beams, one of them RPBE), the mean absolute error was 0.41 eV (46% of the mean size) in rev-vdW-DF2, 0.50 (55%) in r²SCAN+rVV10, 0.35 (39%) in optB88-vdW and 0.16 (18%) in RPBE. On average rev-vdW-DF2 put the 7 from the gas 0.56 eV (77%) too low, the 5 splittings on the surface 0.29 eV (31%) too low and the 3 recombinations 0.28 eV (22%) too high. In rev-vdW-DF2, 29 differences between them of over 0.2 eV (0.87 on average) were 58% off, and 86% had the right sign. So rev-vdW-DF2 missed our pass mark (0.2 eV and 25%, with differences under 50% off and 85% right in sign). RPBE met it. Trends between faces are barely tested. No measured case had a halogen, a precursor or a large ligand, or was on Mo or a silicide.", "In all 26 whole reactions that were checked against tabulated enthalpies (of metal halides, carbonyls and RuO₄), all four methods put the way from the gaseous precursor to the film too far uphill, by a mean 1.6 to 1.9 eV a molecule (47% to 57% of the mean size). Their spread doesn't show this error, and how it's shared among the steps is unknown.", "That check is of clean faces. Among spectators only two values were checked, water's binding among O on Ru and CO's barrier to burning among O on Rh (with 0.44 of a layer, against the measured 0.5), and the mean absolute error was 0.18 eV (20% of the mean size) in rev-vdW-DF2, 0.33 (37%) in r²SCAN+rVV10, 0.18 (21%) in optB88-vdW and 0.27 (30%) in RPBE. These are too few for a pass.", "A lower arrangement may exist. A fragment that is no step's reactant has seldom had such a start.", "Of 161 random states and tops on covered faces, a search twice as long from another seed found one lower by over 0.1 eV for 29 (18%), by 1.12 eV at most, and only a higher one for 25. It found one for 1 of the 2 that had none.", "In 14 random cases with no spin in the narrower cells, VASP's r²SCAN+rVV10 gave the saddles' heights over their two ends within 0.008 eV of this program's on average (1.0% of their mean size), and 0.04 eV at worst."], "outcome": "The top is a saddle that was converged on DFT's forces, with a negative curvature along its mode. DFT relaxations from its two sides gave the structures before and after it. Those could stop at 0.05 eV/Å, so either may be a shelf and no true minimum.", "top_above_the_reactants_eV": {"covered": {"rev-vdW-DF2": 0.54, "r²SCAN+rVV10": 0.55, "optB88-vdW": 0.59, "RPBE": 0.97, "range": "0.43 eV, 65% of their mean size (0.05 eV without RPBE)"}, "clean": {"rev-vdW-DF2": 0.93, "r²SCAN+rVV10": 0.95, "optB88-vdW": 1.02, "RPBE": 0.99}}, "top_above_the_free_molecule_eV": {"covered": {"rev-vdW-DF2": -0.13, "r²SCAN+rVV10": -0.28, "optB88-vdW": -0.27, "RPBE": 1.22, "range": "1.50 eV, 316% of their mean size (0.15 eV without RPBE)", "signs": "differ, but only by RPBE's"}, "clean": {"rev-vdW-DF2": -4.76, "r²SCAN+rVV10": -5.41, "optB88-vdW": -4.16, "RPBE": -1.36}}, "rise_of_the_top_from_the_clean_face_eV": {"rev-vdW-DF2": 4.62, "r²SCAN+rVV10": 5.13, "optB88-vdW": 3.89, "RPBE": 2.58, "range": "2.55 eV, 63% of their mean size (1.24 eV without RPBE)", "signs": "agree"}, "rates": {"about": "By transition-state theory, at kT/h over the highest in free energy of the top and the two sides, with no tunnelling, diffusion or count of equivalent paths. Where two fragments meet, a constant is per site, and is to be multiplied by both coverages. The adsorbate's atoms vibrate harmonically on a rigid slab, with imaginary modes and those under 50 cm⁻¹ raised to that, which understates the entropy of what is loosely bound. They leave out the layer's own vibrations and the entropy of its arrangements. The products apart have no energy here, so no rise to them is counted.", "°C": [200, 300, 400], "forward": {"rev-vdW-DF2_zero_point_change_to_the_top_eV": -0.16, "rev-vdW-DF2_prefactor_over_the_top_at_300_°C_per_s": "9.3e+11", "log10_rate_constant_per_s": {"rev-vdW-DF2": [7.9, 8.7, 9.2], "r²SCAN+rVV10": [7.9, 8.6, 9.1], "optB88-vdW": [7.4, 8.3, 8.8], "RPBE": [3.3, 4.9, 6.0], "range": [4.6, 3.8, 3.2], "range_without_RPBE": [0.5, 0.4, 0.4]}}, "from_the_gas": {"about": "Of an ideal gas that is trapped at every collision, and then either leaves or takes this step, on 15 sites a nm². It assumes a free way to where the path begins, which may be a ready hole in the layer, so the real chance may be orders of magnitude lower.", "collisions_per_site_and_s_at_10_Pa": [5000.0, 4600.0, 4200.0], "log10_chance_per_collision_if_the_way_in_is_free": {"rev-vdW-DF2": [-3.1, -3.4, -3.6], "r²SCAN+rVV10": [-1.6, -2.2, -2.5], "optB88-vdW": [-1.7, -2.2, -2.6], "RPBE": [-17.5, -15.3, -13.7], "range": [15.9, 13.1, 11.2], "range_without_RPBE": [1.5, 1.2, 1.1]}}}, "in_rev-vdW-DF2": {"apart": {"Mo(CH2CHCH2)Cp(CO)2*": "it lies clear of the slab"}, "along_the_path": {"before": {"eV_against_the_top_on_the_structures_mesh": -0.49, "parting_C12–H13_Å": 1.09, "bonded": "no bond to the slab"}, "top": {"eV_against_the_top_on_the_structures_mesh": 0.0, "parting_C12–H13_Å": 1.45, "bonded": "C to 1 Mo; H to 1 Mo"}, "after": {"eV_against_the_top_on_the_structures_mesh": -0.47, "parting_C12–H13_Å": 2.39, "bonded": "C to 1 Mo; H to 2 Mo"}}, "at_the_top": {"bonds_to_the_slab_Å": {"C12–Mo(s)": [2.24], "H13–Mo(s)": [1.83]}, "own_bonds_Å": {"Mo1–C2": 2.34, "Mo1–C5": 2.23, "C2–C5": 1.42, "Mo1–C7": 2.36, "C5–C7": 1.42, "Mo1–C10": 2.34, "Mo1–C12": 2.45, "C10–C12": 1.45, "Mo1–C14": 2.38, "C12–C14": 1.44, "Mo1–C16": 2.36, "C14–C16": 1.43, "Mo1–C18": 2.34, "C10–C18": 1.42, "C16–C18": 1.42, "Mo1–C20": 1.94, "C20–O21": 1.17, "Mo1–C22": 1.95, "C22–O23": 1.17}, "bader_charge_e": -0.5, "bader_charges_e": {"Mo1": 1.34, "C2": -0.15, "C5": -0.13, "C7": -0.16, "C10": -0.15, "C12": -0.27, "C14": -0.15, "C16": -0.14, "C18": -0.13, "C20": 0.77, "O21": -1.14, "C22": 0.73, "O23": -1.16}, "work_function_eV": {"the_layer_alone": 2.89, "with_it": 3.62}, "wavenumbers_cm-1": "842i 24 30 42 54 60 83 90 99 117 140 160 198 214 312 331 350 379 387 390 457 484 503 523 539 580 589 602 611 767 775 779 804 819 821 836 875 888 894 918 930 934 997 1001 1025 1052 1096 1167 1177 1208 1276 1334 1373 1376 1399 1448 1467 1493 1854 1931 2988 3039 3047 3085 3108 3119 3120 3130 3144", "to_the_nearest_spectators_Å": ["H11–H(l) 2.01", "H13–N(l) 2.32", "H11–H(l) 2.36"], "structure_Å": "Mo1 0.00 0.00 4.48; C2 0.66 1.93 5.60; H3 1.44 1.73 6.34; H4 -0.16 2.55 5.97; C5 1.00 1.97 4.23; H6 0.44 2.60 3.52; C7 1.97 1.06 3.74; H8 2.17 1.06 2.66; H9 2.81 0.78 4.37; C10 -1.57 -1.33 3.37; H11 -1.36 -2.36 3.10; C12 -1.44 -0.18 2.49; H13 -0.20 0.02 1.75; C14 -1.85 0.94 3.31; H15 -1.89 1.98 2.98; C16 -2.31 0.48 4.58; H17 -2.72 1.09 5.38; C18 -2.14 -0.94 4.61; H19 -2.40 -1.60 5.44; C20 0.39 -0.56 6.29; O21 0.58 -0.91 7.39; C22 1.38 -1.32 4.07; O23 2.19 -2.12 3.80; Mo(s) -1.23 -0.25 0.26; H(l) -0.07 -2.40 1.56; N(l) -0.85 1.78 0.38; H(l) -2.66 -3.61 1.57"}}, "notes": ["Mo(CH2CHCH2)Cp(CO)2* is bound differently on the clean face (Mo to 6 Mo; C to 3 Mo (×3); H to 1 Mo (×3); C to 1 Mo (×6); C to 2 Mo; O to 1 Mo (×2)), so the two faces' values are of unlike states.", "The two faces' tops are bound in unlike ways, so their difference includes a change of path.", "In RPBE the reactant lies above the free molecule at this structure, so barriers and rates from that state mean little there."], "doubts": ["The barrier to getting through the layer from the gas has no estimate here, and may be what limits this step.", "Some of these results are doubtful; see the notes after them."], "notes_on_the_results": {"doubts": ["In rev-vdW-DF2 1 of 6 starts of Mo(CH2CHCH2)Cp(CO)2* didn't stay as they were. The lowest of those became Mo(CH2CHCH2)(CO)2* + (Cp)*, 6.07 eV above the given state, which may be short-lived.", "On PET-MAD 6 of 56 starts of Mo(CH2CHCH2)Cp(CO)2* broke up, so it may split where it reaches the slab, as most of those starts put it in a ready hole in the layer. Its state is only the lowest that stayed whole.", "Mo(CH2CHCH2)Cp(CO)2* on the clean face has a ring that lies on the slab, and holds its Mo by only one carbon, so it's well on the way to splitting.", "In rev-vdW-DF2 1 of 5 starts of Mo(CH2CHCH2)Cp(CO)2* on the clean face didn't stay as they were. The lowest of those became MoCp(CO)2* + CH2CHCH2*, 0.60 eV above the given state, which may be short-lived."]}, "run_times": ["a search for a fragment's layers with the learned potential PET-MAD (171 atoms): 4,834 s on 16 vCPUs (Intel Xeon).", "anneals by molecular dynamics, and relaxations with a learned potential, and not DFT (135 atoms): 93 s on one shared H100.", "relaxations with a learned potential, and not DFT (135 atoms): 2 s on one shared H100.", "rev-vdW-DF2 relaxation of a slab in our DFT code, 4 runs (135 atoms): 174 to 371 s each on 16 vCPUs (AMD EPYC, Intel Xeon).", "rev-vdW-DF2 single point on a slab in our DFT code, with a search for lower electronic states, 4 runs (135 to 158 atoms): 61 to 2,276 s each on 16 vCPUs (AMD EPYC, Intel Xeon).", "a search for a fragment's poses with the learned potential PET-MAD (122 atoms): 4,320 s on 16 vCPUs (Intel Xeon).", "a search for a step's saddles with the learned potential PET-MAD, 4 runs (122 to 158 atoms): 716 to 4,593 s each on 16 vCPUs (AMD EPYC, Intel Xeon).", "a search for a fragment's poses among spectators with the learned potential PET-MAD (158 atoms): 2,374 s on 16 vCPUs (Intel Xeon).", "rev-vdW-DF2 search for a saddle and its ends in our DFT code, with the learned potential PET-MAD choosing the steps, 3 runs (158 atoms): 5,162 to 15,953 s each on 16 vCPUs (AMD EPYC, Intel Xeon).", "r²SCAN+rVV10 single point on a slab in our DFT code, with a search for lower electronic states, 2 runs (135 to 158 atoms): 407 to 436 s each on 16 vCPUs (AMD EPYC, Intel Xeon).", "optB88-vdW single point on a slab in our DFT code, with a search for lower electronic states, 2 runs (135 to 158 atoms): 78 to 110 s each on 16 vCPUs (AMD EPYC).", "RPBE single point on a slab in our DFT code, with a search for lower electronic states, 2 runs (135 to 158 atoms): 78 to 187 s each on 16 vCPUs (Intel Xeon).", "rev-vdW-DF2 relaxation of a held top in our DFT code, with the learned potential PET-MAD choosing the steps (158 atoms): 359 s on 16 vCPUs (Intel Xeon).", "rev-vdW-DF2 force constants of an adsorbate by finite differences in our DFT code, 4 runs (158 atoms): 1,640 to 2,144 s each on 16 vCPUs (AMD EPYC)."]}